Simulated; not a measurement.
{"formula": "CdSiO3", "space_group": "P2_1/c", "property": "relaxed structure and ground state", "method": {"name": "PBEsol", "program": "VASP 6.6.1", "in_general": "The crystal is relaxed with density functional theory in VASP, a plane-wave PAW code, using PBEsol, a GGA functional, with spin. DFT starts from a learned potential's guess (PET-MAD or PET-OMat) where that lies near the starting structure, and from the starting structure too where the guess goes far. A few collinear magnetic orders are tried wherever a moment survives, and the relaxation keeps the starting symmetry unless such an order lowers it. All this is at 0 K, for perfectly ordered crystals, without zero-point energy, spin–orbit coupling, a Hubbard U or long-range dispersion forces. VASP gives the energies, forces and stresses, and our own optimiser moves the atoms and the cell, with the stress corrected for the finite cutoff."}, "structure": {"cell": {"a": 6.977, "b": 7.284, "c": 15.061, "beta": 95.02}, "sites": [["Cd", "4e", 0.0111, 0.124, 0.2486], ["Cd", "4e", 0.2495, 0.6279, 0.5997], ["Cd", "4e", 0.2524, 0.1208, 0.6019], ["Si", "4e", 0.2379, 0.1613, 0.9105], ["Si", "4e", 0.2395, 0.5891, 0.9109], ["Si", "4e", 0.4543, 0.6238, 0.3013], ["O", "4e", 0.0412, 0.1239, 0.8454], ["O", "4e", 0.0412, 0.6295, 0.8481], ["O", "4e", 0.2235, 0.1199, 0.0144], ["O", "4e", 0.2309, 0.6287, 0.016], ["O", "4e", 0.3006, 0.1246, 0.4008], ["O", "4e", 0.3033, 0.6241, 0.213], ["O", "4e", 0.3151, 0.1249, 0.2044], ["O", "4e", 0.4172, 0.6968, 0.8668], ["O", "4e", 0.417, 0.055, 0.8665]], "relaxed_in": "PBEsol", "starting_structure": "a measured one from the Crystallography Open Database", "before_relaxation": {"space_group": "P2_1/c", "cell": {"a": 6.946, "b": 7.256, "c": 15.07, "beta": 94.79}, "sites": [["Cd", "4e", 0.0123, 0.1239, 0.2485], ["Cd", "4e", 0.2496, 0.6279, 0.5987], ["Cd", "4e", 0.2537, 0.1199, 0.6015], ["Si", "4e", 0.2385, 0.1612, 0.9101], ["Si", "4e", 0.2394, 0.5902, 0.9106], ["Si", "4e", 0.4539, 0.6233, 0.3014], ["O", "4e", 0.0431, 0.1232, 0.8463], ["O", "4e", 0.0428, 0.6305, 0.8491], ["O", "4e", 0.2259, 0.1201, 0.0132], ["O", "4e", 0.2314, 0.6289, 0.0148], ["O", "4e", 0.2977, 0.1239, 0.4004], ["O", "4e", 0.3046, 0.6241, 0.2141], ["O", "4e", 0.3173, 0.1255, 0.2045], ["O", "4e", 0.4158, 0.6982, 0.8667], ["O", "4e", 0.4167, 0.0551, 0.8659]]}}, "values": {"volume_Å3_per_atom": 12.71, "density_g_per_cm3": 4.93, "formation_energy_eV_per_atom": -2.174, "band_gap_eV": 2.63, "least_direct_gap_eV": 2.67, "magnetic_order": "none"}, "measured": ["Measured at an unlisted temperature: a = 6.946 Å, b = 7.256 Å, c = 15.070 Å and β = 94.79° (Weil, Acta Crystallographica E, 2005; COD 2206022). The relaxed volume is 0.7% larger. In the measured cell, the relaxed fractional coordinates put every atom within 0.03 Å of its measured place."], "notes_on_the_results": {"notes": ["Relaxed CdSiO₃: space group P2_1/c, 60 atoms in the primitive cell, 12.71 Å³ per atom, 4.93 g/cm³", "Neighbours: Cd1, Cd2 and Cd3 have 6 O at 2.17 to 2.49 Å [CdO₆ octahedron, uneven bonds, angles 65 to 110°; more O from 2.92 Å]. Si1, Si2 and Si3 have 4 O at 1.61 to 1.67 Å [SiO₄ tetrahedron, angles 101 to 122°]. O1, O2, O6 and O7 have 1 Si at 1.62 to 1.64 Å and 3 Cd at 2.24 to 2.49 Å. O3 and O4 have 1 Si at 1.61 to 1.62 Å and 2 Cd at 2.17 to 2.30 Å. O5 has 2 Si at 1.62 and 1.63 Å (147° apart). O8 and O9 have 2 Si at 1.65 to 1.67 Å (140° apart) and 1 Cd at 2.38 to 2.40 Å. The shortest Cd–Si distance is 3.04 Å, Si–Si 3.12 Å and Cd–Cd 3.44 Å.", "Formation energy: −2.174 eV per atom, from hcp Cd (space group P6_3/mmc), Si (space group Fd-3m) and O₂ molecules.", "Magnetism: no moments survive from a start with parallel spins.", "Band gap (PBEsol): 2.63 eV, indirect, from a point near k = (0.47, 0, 0.32) to Γ. The least direct gap is 2.67 eV, at Γ. Here k is in the reciprocal axes of the conventional cell."]}, "run_times": {"this_calculation": ["The learned potential PET-MAD, first guess at the structure, which DFT may not use (60 atoms): 13 s on 4 vCPUs (Intel Xeon).", "VASP, PBEsol single point, 2 runs (60 atoms): 14 min (8 k-points, spin-polarised, light settings) and 14 min (32 k-points) on 32 vCPUs.", "The learned potential PET-OMat, finite-difference Hessian to precondition DFT's relaxation (60 atoms): 17 s on 4 vCPUs (Intel Xeon).", "VASP, PBEsol relaxation (60 atoms, 8 k-points, 4 steps): 22 min on 32 vCPUs (AMD EPYC).", "VASP, PBEsol single point with band energies (60 atoms, 18 k-points, bands at 86 k-points): 24 min on 32 vCPUs (Intel Xeon).", "Together these used 40 vCPU-hours."]}}